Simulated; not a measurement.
{"formula": "CaCl2·6H2O", "space_group": "P321", "property": "electric field gradients and quadrupole couplings", "method": {"name": "r²SCAN+rVV10", "program": "dft", "known_error": "In our tests on 74 crystals, 83 quadrupole couplings of various elements lay typically 10% from the measured ones, and within 25% four times in five, though small ones can be far off."}, "notes": ["The gradients are for atoms at rest. Vzz is the tensor's principal value of largest size. A coupling is the size of eQVzz/h, for the isotope's tabulated quadrupole moment Q (Stone, IAEA, INDC(NDS)-0833, 2021). A site's number counts its element's sites in the structure's order.", "Our tests had no ²H. Where water or a CH₃, NH₃ or NH₄ group turns, a measured coupling is an average, and can be far smaller.", "The remaining notes are on the crystal's structure and ground state.", "The gap in r²SCAN+rVV10 is typically 20 to 30% too narrow, by our tests."], "caution": "Some of these results are doubtful; see the notes after them.", "structure": {"cell": {"a": 7.796, "c": 3.835}, "sites": [["Ca", "1a", 0, 0, 0], ["O", "3e", 0.3126, 0, 0], ["O", "3f", 0.7867, 0, 0.5], ["H", "6g", 0.0997, 0.4374, 0.8975], ["H", "6g", 0.1137, 0.7674, 0.4731], ["Cl", "2d", "1/3", "2/3", 0.5659]], "relaxed_in": "r²SCAN+rVV10", "starting_structure": "a measured one from the Crystallography Open Database"}, "values": {"sites": {"Ca": {"Vzz_1e21_V_per_m2": 0.086, "asymmetry": 0.0, "isotope": "43Ca", "quadrupole_coupling_size_MHz": 0.085, "highest_NQR_line_MHz": 0.018}, "O1": {"Vzz_1e21_V_per_m2": -15.1, "asymmetry": 0.72, "isotope": "17O", "quadrupole_coupling_size_MHz": 9.33, "highest_NQR_line_MHz": 2.59}, "O2": {"Vzz_1e21_V_per_m2": -13.3, "asymmetry": 0.8, "isotope": "17O", "quadrupole_coupling_size_MHz": 8.24, "highest_NQR_line_MHz": 2.25}, "H1": {"Vzz_1e21_V_per_m2": 3.78, "asymmetry": 0.14, "isotope": "2H", "quadrupole_coupling_size_MHz": 0.261, "highest_NQR_line_MHz": 0.205}, "H2": {"Vzz_1e21_V_per_m2": 3.69, "asymmetry": 0.1, "isotope": "2H", "quadrupole_coupling_size_MHz": 0.255, "highest_NQR_line_MHz": 0.198}, "Cl": {"Vzz_1e21_V_per_m2": -2.73, "asymmetry": 0.0, "Vzz_axis": "along c", "isotope": "35Cl", "quadrupole_coupling_size_MHz": 5.4, "highest_NQR_line_MHz": 2.7}}}, "ground_state": {"method": "r²SCAN+rVV10", "program": "dft", "energy_above_hull_meV_per_atom": 0, "magnetic_order": "none"}, "notes_on_the_results": {"notes": ["By Löwdin's projections, Cl's p orbital along the axis of Vzz holds 1.91 electrons, and the two across it 1.85 each on average. These counts move charge from anions to cations, so they compare only between sites with like neighbours, and to about 0.03 electron. In our tests an imbalance of under 0.2 electron followed the gradient poorly.", "Where the asymmetry is near 1, Vzz's sign and axis say little."]}, "run_times": {"this_property": ["r²SCAN+rVV10 single point with electric field gradients (21 atoms, 250 k-points): 6 s on 16 vCPUs (AMD EPYC).", "r²SCAN+rVV10 single point (21 atoms, 250 k-points): 8 s on 16 vCPUs (AMD EPYC).", "Together these used 3.7 vCPU-minutes."]}}